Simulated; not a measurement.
{"formula": "RhAu2Zn6", "space_group": "C2/m", "property": "relaxed structure and formation energy", "method": {"name": "r²SCAN", "program": "dft", "known_error": "On alloys and other crystals with few anions or none in our tests, it missed measured formation enthalpies by 0.05 eV per atom and volumes by 1.5% on average. Its competing phases and elements may have used any of our builds. Put on one zero, their energies agreed within 0.13 meV per atom in nine of ten, but about one magnetic run in fifty ended in another state."}, "notes": ["A learned potential took the relaxation's first steps, and DFT finished it. No distortion of lower symmetry was looked for, except any that an order of spins or orbitals brings, so the crystal may be unstable against one.", "The values with spin–orbit coupling rest on a further run, with no atom moved. All the others leave it out.", "The hull is built from a list of measured and predicted phases of these elements, in the same method. Most of those were relaxed by a learned potential and then loosely by DFT, which in a few left the potential's cell as it was.", "In our tests the cohesive energies of 22 transition metals missed by 0.4 eV per atom on average, and a compound carries its elements' errors in proportion.", "The states at the Fermi level are averaged over about 0.1 eV.", "A label such as Zn1 counts that element's sites, in the structure's order.", "The formation energy is relative to fcc Rh, fcc Au and hcp Zn.", "Our list of phases has no other structure of this formula, so none was compared."], "structure": {"cell": {"a": 9.022, "b": 3.819, "c": 8.232, "beta": 112.97}, "sites": [["Rh", "2a", 0, 0, 0], ["Au", "4i", 0.3268, 0, 0.4231], ["Zn", "4i", 0, 0, 0.672], ["Zn", "4i", 0.3315, 0, 0.099], ["Zn", "4i", 0.3464, 0, 0.7886]], "relaxed_in": "r²SCAN", "before_relaxation": {"source": "a calculated one from the Alexandria database", "space_group": "C2/m", "cell": {"a": 9.125, "b": 3.916, "c": 8.301, "beta": 113.64}, "sites": [["Rh", "2a", 0, 0, 0], ["Au", "4i", 0.3264, 0, 0.4244], ["Zn", "4i", 0.0015, 0, 0.6727], ["Zn", "4i", 0.3306, 0, 0.0985], ["Zn", "4i", 0.3469, 0, 0.7876]]}}, "values": {"formation_energy_eV_per_atom": -0.283, "energy_above_hull_meV_per_atom": 6, "cohesive_energy_eV_per_atom": 2.63, "band_gap_eV": 0.0, "states_at_fermi_level_per_eV_per_atom": 0.23, "unenhanced_sommerfeld_coefficient_mJ_per_K2_per_mol_of_atoms": 0.55, "density_g_per_cm3": 11.31, "volume_Å3_per_atom": 14.51, "magnetic_order": "none", "formation_energy_with_spin_orbit_eV_per_atom": -0.29, "band_gap_with_spin_orbit_eV": 0.0, "states_at_fermi_level_with_spin_orbit_per_eV_per_atom": 0.23, "dimensions_of_bonding": 3, "is_polar": false, "nearest_neighbours_Å": {"Zn–Zn": 2.57, "Rh–Zn": 2.59, "Au–Zn": 2.65}, "neighbours": {"Rh": "12 Zn at 2.59 to 2.78 Å [cuboctahedron]", "Au": "9 Zn at 2.65 to 2.94 Å and 3 Au (1 at 2.88 and 2 at 2.92 Å) [cuboctahedron]", "Zn1": "6 Zn at 2.70 to 2.89 Å, 1 Rh at 2.70 Å and 5 Au (1 at 2.74, 2 at 2.77 and 2 at 2.79 Å) [cuboctahedron]", "Zn2": "8 Zn at 2.57 to 2.87 Å, 1 Au at 2.68 Å and 3 Rh (2 at 2.75 and 1 at 2.78 Å) [cuboctahedron]", "Zn3": "2 Rh at 2.59 Å, 7 Zn at 2.61 to 2.89 Å and 3 Au (2 at 2.65 and 1 at 2.94 Å) [cuboctahedron]"}, "shortest_distances_of_other_pairs_Å": {"Rh–Au": 3.58, "Rh–Rh": 3.82}, "lowest_mixture_of_other_formulas": [{"formula": "Au2Zn3", "space_group": "Cmcm", "share_of_atoms": 0.556, "formation_energy_eV_per_atom": -0.211, "structure_is_from": "Alexandria"}, {"formula": "RhZn3", "space_group": "I4/mmm", "share_of_atoms": 0.444, "formation_energy_eV_per_atom": -0.386, "structure_is_from": "Alexandria"}], "energy_above_that_mixture_meV_per_atom": 6}, "notes_on_the_results": {"notes": ["The relaxed crystal is itself among the listed phases, one from Alexandria.", "No lower state came from starting with parallel or opposed spins."]}, "run_times": {"relaxation_and_ground_state": ["The learned potential PET-MAD, first guess at the structure, which DFT may not use (9 atoms): 10 s on 4 vCPUs (Intel Xeon).", "r²SCAN single point, 8 runs (9 atoms): from 10 s (240 k-points, light settings) to 17 s (240 k-points, spin-polarised, light settings) on 4 vCPUs (AMD EPYC), summing to 1.8 min.", "r²SCAN single point, 5 runs: from 14 s (18 atoms, 120 k-points, spin-polarised, light settings) to 20 s (18 atoms, 144 k-points, spin-polarised, light settings) on 16 vCPUs (AMD EPYC), summing to 82 s.", "r²SCAN relaxation, 2 runs (9 atoms): 15 s (288 k-points, 7 steps) and 20 s (800 k-points, 4 steps) on 16 vCPUs (AMD EPYC).", "r²SCAN single point with band energies (9 atoms, 320 k-points, bands at 432 k-points): 14 s on 16 vCPUs (AMD EPYC).", "r²SCAN single point with density of states (9 atoms, 144 k-points, 1,152-point k-mesh for the density of states): 13 s on 16 vCPUs (AMD EPYC).", "r²SCAN+SOC single point with density of states (9 atoms, 144 k-points, 1,152-point k-mesh for the density of states): 39 s on 16 vCPUs (AMD EPYC).", "Together these used 57 vCPU-minutes."]}}